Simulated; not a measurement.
{"step": "SiF3CH3* → CH3* + SiF3*", "face": "tetragonal MoSi₂(110)", "about": "Part of a network of reactions for the thermal atomic layer deposition of MoSi2 on itself. The slab was cut from the crystal at rev-vdW-DF2's lattice (a = 3.215, c = 7.867 Å), and is 6.8 Å thick, with its lowest 50% of atoms held and Mo and Si outermost. In rev-vdW-DF2 its surface energy is 8% above that of the lowest face that was tried, (112), at chemical potentials midway between those of the film's equilibria with its two neighbouring solids. In rev-vdW-DF2's tests of this slab with Cl, CO and an adatom, a finer k-mesh than the energies' moved an energy of adsorption by up to 0.005 eV (0.2%), a wider cell (where the site was the same) by 0.007 eV (0.3%), and more held layers by 0.04 eV (2.1%), where the percentages are of those energies' mean size. The film is taken to be this form of the crystal, though it may grow in another, or be amorphous.", "method": "Plane-wave PAW DFT in our DFT code. rev-vdW-DF2 made the structures and vibrations, from starts that learned potentials proposed, and r²SCAN+rVV10, optB88-vdW and RPBE are single points on those structures. optB88-vdW is close kin to rev-vdW-DF2, so their agreement shows little, and RPBE has no dispersion, so it binds large fragments too weakly. A star marks what is adsorbed. Each fragment is alone in its cell on a clean face, where a film that grows is crowded and rough. Energies are electronic, with no zero-point energy unless they say so. The slab is Mo28Si56, with its lowest 42 atoms held, in a cell of 1.25 nm² by 25 Å, with a dipole correction. Its k-mesh is 2×2 shifted for structures and 3×3 for energies, which are extrapolated from a Gaussian smearing of 0.2 eV. Each energy had a search for lower electronic states. rev-vdW-DF2's also tested for a magnet, and the other methods have spin only where it found one. Wavenumbers are with the slab held still, so by the reduced mass the stretch of a bond to one of its atoms is too low, by up to about half where that atom is much the lighter. Reactants and products are each at their lowest found, and apart, from runs that aren't among those timed here. For a metal complex that any cycle doses, a whole silane, H2, O2, O3 and N2O, that is only among the forms in which it lands from the gas. Free molecules and solids were relaxed in rev-vdW-DF2 too, in cells and meshes of their own, and each method has one cutoff for them and the slab. Atoms count as bonded within 1.22 times the sum of their covalent radii plus 0.1 Å, and hollows of different stacking aren't told apart.", "search": "The learned potential PET-MAD began 18 scans and 40 guesses with the bonds half made, and refined the lowest, which it also tried at 24 other places. Another learned potential climbed from 32 copies of the lowest tops. DFT tried 1 of the lowest paths, and a lower one may exist. Moves between sites and conformers are taken to be faster than the step. One calculator jumped between all these structures, which is the likely cause of any warning on its trajectory's energy.", "known_errors": ["Against 15 barriers of small molecules on Ru, Rh, Ir and NiAl, derived from measurements (three are those of functionals that match molecular beams, one of them RPBE), the mean absolute error was 0.41 eV (46% of the mean size) in rev-vdW-DF2, 0.50 (55%) in r²SCAN+rVV10, 0.35 (39%) in optB88-vdW and 0.16 (18%) in RPBE. On average rev-vdW-DF2 put the 7 from the gas 0.56 eV (77%) too low, the 5 splittings on the surface 0.29 eV (31%) too low and the 3 recombinations 0.28 eV (22%) too high. In rev-vdW-DF2, 29 differences between them of over 0.2 eV (0.87 on average) were 58% off, and 86% had the right sign. So rev-vdW-DF2 missed our pass mark (0.2 eV and 25%, with differences under 50% off and 85% right in sign). RPBE met it. Trends between faces are barely tested. No measured case had a halogen, a precursor or a large ligand, or was on Mo or a silicide.", "A random 162 steps were searched again on PET-MAD alone, about three times as hard and from another seed. In rev-vdW-DF2 its top was over 0.1 eV lower (about 14% of a typical barrier) in 24, and that much higher in 11. Only 10 of the lower ones were converged saddles that lead to the products, and those were at most 0.5 eV lower.", "As a test of the program alone, VASP made r²SCAN+rVV10 single points on the same structures for 1099 steps of smaller fragments without spin. Its barriers differed from our DFT code's by a mean 0.004 eV (0.6% of their mean size), and by at most 0.03."], "outcome": "The top is a saddle that was converged on DFT's forces, with a negative curvature along its mode. DFT relaxations from its two sides gave the structures before and after it. Those could stop at 0.05 eV/Å, so either may be a shelf and no true minimum. It's the highest point of a path of several stages, not all of which DFT followed. The reactants are still whole on both sides of this saddle, so it only changes how they're bound. A further search went on from there towards the products, and its top lies 0.08 eV lower in rev-vdW-DF2, though that is no converged saddle.", "top_above_the_reactants_eV": {"rev-vdW-DF2": 0.88, "r²SCAN+rVV10": 0.91, "optB88-vdW": 0.95, "RPBE": 1.27, "range": "0.39 eV, 39% of their mean size (0.07 eV without RPBE)"}, "top_above_the_free_molecule_eV": {"rev-vdW-DF2": 0.48, "r²SCAN+rVV10": 0.4, "optB88-vdW": 0.47, "RPBE": 1.42, "range": "1.02 eV, 147% of their mean size (0.08 eV without RPBE)", "signs": "agree"}, "reaction_energy_eV": {"rev-vdW-DF2": -0.22, "r²SCAN+rVV10": -0.08, "optB88-vdW": -0.16, "RPBE": 0.06, "range": "0.28 eV, 215% of their mean size (0.14 eV without RPBE)", "signs": "differ, but only by RPBE's"}, "rates": {"about": "By transition-state theory, at kT/h over the highest in free energy of the top and the two sides, with no tunnelling, diffusion or count of equivalent paths. Where two fragments meet, a constant is per site, and is to be multiplied by both coverages. The adsorbate's atoms vibrate harmonically on a rigid slab, with imaginary modes and those under 50 cm⁻¹ raised to that, which understates the entropy of what is loosely bound.", "°C": [200, 300, 400], "forward": {"rev-vdW-DF2_zero_point_change_to_the_top_eV": -0.04, "rev-vdW-DF2_prefactor_over_the_top_at_300_°C_per_s": "1.4e+11", "log10_rate_constant_per_s": {"rev-vdW-DF2": [2.2, 3.7, 4.8], "r²SCAN+rVV10": [1.9, 3.5, 4.6], "optB88-vdW": [1.4, 3.1, 4.3], "RPBE": [-2.0, 0.3, 1.9], "range": [4.2, 3.4, 2.9], "range_without_RPBE": [0.8, 0.6, 0.5]}}, "backward": {"rev-vdW-DF2_zero_point_change_to_the_top_eV": 0.02, "rev-vdW-DF2_prefactor_over_the_top_at_300_°C_per_s": "1.7e+12", "log10_rate_constant_per_s": {"rev-vdW-DF2": [0.3, 2.4, 3.9], "r²SCAN+rVV10": [1.5, 3.4, 4.7], "optB88-vdW": [0.2, 2.3, 3.8], "RPBE": [-0.8, 1.4, 3.0], "range": [2.3, 2.0, 1.7], "range_without_RPBE": [1.3, 1.1, 0.9]}}, "from_the_gas": {"about": "Of an ideal gas that is trapped at every collision, and then either leaves or takes this step, on 15 sites a nm².", "collisions_per_site_and_s_at_10_Pa": [8100.0, 7300.0, 6800.0], "log10_chance_per_collision": {"rev-vdW-DF2": [-9.8, -8.8, -8.1], "r²SCAN+rVV10": [-9.0, -8.2, -7.5], "optB88-vdW": [-9.7, -8.7, -8.0], "RPBE": [-19.9, -17.1, -15.2], "range": [10.9, 8.9, 7.7], "range_without_RPBE": [0.8, 0.6, 0.6]}}}, "in_rev-vdW-DF2": {"apart": {"SiF3CH3*": "F to 1 Mo", "CH3*": "C to 1 Mo and 1 Si; H to 1 Mo", "SiF3*": "Si to 1 Mo"}, "along_the_path": {"before": {"eV_against_the_top_on_the_structures_mesh": -0.91, "parting_C1–Si5_Å": 1.83, "bonded": "F to 1 Mo"}, "top": {"eV_against_the_top_on_the_structures_mesh": 0.0, "parting_C1–Si5_Å": 1.91, "bonded": "C to 1 Mo; H to 1 Mo; Si to 1 Mo; F to 1 Mo"}, "after": {"eV_against_the_top_on_the_structures_mesh": -0.1, "parting_C1–Si5_Å": 1.97, "bonded": "C to 1 Mo; Si to 1 Mo and 2 Si; F to 1 Mo"}}, "at_the_top": {"bonds_to_the_slab_Å": {"C1–Mo(s)": [2.65], "H3–Mo(s)": [2.07], "Si5–Mo(s)": [3.11], "F8–Mo(s)": [2.37]}, "own_bonds_Å": {"C1–H2": 1.1, "C1–H3": 1.13, "C1–H4": 1.1, "C1–Si5": 1.91, "Si5–F6": 1.62, "Si5–F7": 1.61, "Si5–F8": 1.72}, "bader_charge_e": -0.39, "bader_charges_e": {"C1": -0.73, "H2": 0.05, "H3": -0.03, "H4": 0.07, "Si5": 2.81, "F6": -0.84, "F7": -0.86, "F8": -0.86}, "work_function_eV": {"clean": 4.45, "with_it": 4.78}, "d_band_centre_of_the_bonded_atoms_when_clean_eV": -0.11, "largest_move_of_a_slab_atom_Å": 0.17, "wavenumbers_cm-1": "77i 44 69 78 91 195 220 268 295 316 325 420 500 668 714 764 792 868 1269 1311 1442 2629 2940 3043", "structure_Å": "C1 0.00 0.00 2.64; H2 0.97 -0.39 2.98; H3 -0.38 -0.71 1.86; H4 -0.76 -0.16 3.43; Si5 0.08 1.90 2.58; F6 1.09 2.01 3.84; F7 -1.40 2.33 3.04; F8 0.56 3.48 2.06; Mo(s) -0.13 0.17 0.00; Mo(s) 0.70 4.48 -0.07"}}, "notes": ["SiF3CH3* is taken as it lands from the gas, with no full bond from its Si to the slab. A form with one may be much lower, and may be the one in which it lands on another face.", "In RPBE the reactant lies above the free molecule at this structure, so that method's rates here mean little."], "run_times": ["a search for a fragment's poses with the learned potential PET-MAD (92 atoms): 1,230 s on 16 vCPUs (Intel Xeon).", "a search for a step's saddles with the learned potential PET-MAD, 2 runs (92 atoms): 1,505 to 1,898 s each on 16 vCPUs (AMD EPYC).", "rev-vdW-DF2 search for a saddle and its ends in our DFT code, with the learned potential PET-MAD choosing the steps, 3 runs (92 atoms): 371 to 1,622 s each on 16 vCPUs (AMD EPYC, Intel Xeon).", "rev-vdW-DF2 relaxation of a slab in our DFT code (84 atoms): 23 s on 16 vCPUs (AMD EPYC).", "rev-vdW-DF2 single point on a slab in our DFT code, with a search for lower electronic states, 3 runs (84 to 92 atoms): 23 to 463 s each on 16 vCPUs (AMD EPYC, Intel Xeon).", "r²SCAN+rVV10 single point on a slab in our DFT code, with a search for lower electronic states, 2 runs (84 to 92 atoms): 89 to 191 s each on 16 vCPUs (AMD EPYC).", "optB88-vdW single point on a slab in our DFT code, with a search for lower electronic states, 2 runs (84 to 92 atoms): 34 to 79 s each on 16 vCPUs (AMD EPYC, Intel Xeon).", "RPBE single point on a slab in our DFT code, with a search for lower electronic states, 2 runs (84 to 92 atoms): 37 to 110 s each on 16 vCPUs (AMD EPYC, Intel Xeon).", "searches for saddles and their ends with a learned potential, and not DFT (92 atoms): 30 s on one shared H100.", "rev-vdW-DF2 force constants of an adsorbate by finite differences in our DFT code, 2 runs (92 atoms): 367 to 405 s each on 16 vCPUs (AMD EPYC)."]}